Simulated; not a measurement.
{"formula": "CdIn2Se4", "space_group": "Fd-3m", "property": "spin–orbit splittings at the band edges", "method": {"name": "r²SCAN with spin–orbit coupling", "program": "dft", "known_error": "In our tests on 11 semiconductors with no atom heavier than tellurium, r²SCAN's split-off energies were typically 5% under the measured ones (in Carrier and Wei, arXiv:cond-mat/0403409), while its gaps are usually too narrow, and its spin splittings have had only one test against measurement (Sakano et al., arXiv:1205.3005)."}, "notes": ["The bands, and so the gap, were made self-consistent with spin–orbit coupling, with no atom moved.", "The crystal has an inversion, which with time reversal keeps every level twofold, so no band's spins are split."], "caution": "The crystal's structure or ground state is in some doubt; see the notes after the results.", "structure": {"origin_choice": 2, "cell": {"a": 11.384}, "sites": [["Cd", "8a", 0.125, 0.125, 0.125], ["In", "16d", 0.5, 0.5, 0.5], ["Se", "32e", 0.259, 0.259, 0.259]], "relaxed_in": "r²SCAN+rVV10", "starting_structure": "a calculated one from the Materials Project"}, "values": {"r²SCAN_gap_without_the_coupling_eV": 0.82, "r²SCAN_gap_with_the_coupling_eV": 0.77, "valence_top_at": "L", "conduction_bottom_at": "Γ", "valence_spin_splitting_meV": 0, "valence_spin_splitting_coefficient_α_eV_Å": 0, "conduction_spin_splitting_meV": 0, "conduction_spin_splitting_coefficient_α_eV_Å": 0}, "measured": ["Measured on CdIn2Se4 (P-42m): band gap 1.55 eV (photocurrent spectral response in a photoelectrochemical cell).", "Measured on CdIn2Se4 (α, P-42m): band gap 1.55 eV (indirect, photoconductivity)."], "ground_state": {"method": "r²SCAN+rVV10", "program": "dft", "energy_above_hull_meV_per_atom": 0, "magnetic_order": "none"}, "notes_on_the_results": {"notes": ["Without the coupling, neither edge is a threefold level that lies clear of the other bands, so no split-off energy is given.", "The remaining notes are on the crystal's structure and ground state.", "At its size, the gap in r²SCAN+rVV10 is typically 20 to 40% too narrow, by our tests, and can be under half the real one."]}, "run_times": {"this_property": ["r²SCAN single point, 2 runs (14 atoms): 9 s (3×3×3 k-mesh) and 21 s (5×5×5 k-mesh) on 4 vCPUs (Intel Xeon).", "r²SCAN single point with band energies, 2 runs (14 atoms, 4×4×4 k-mesh): 17 s (bands at 9 k-points) and 37 s (bands at 33 k-points) on 4 vCPUs (Intel Xeon).", "r²SCAN+SOC single point with band energies (14 atoms, 4×4×4 k-mesh, with a search for the band edges over many further k-points): 22 s on 16 vCPUs (Intel Xeon).", "Together these used 11 vCPU-minutes."]}}